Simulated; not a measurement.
{"formula": "Rb2USb2Se6", "space_group": "C2/m", "property": "orbital make-up of the electronic states", "method": {"name": "r²SCAN+rVV10, with Löwdin's projections of the states", "program": "our DFT code", "known_error": "In our tests on 61 crystals, our DFT code and VASP agreed within 0.05 eV on a centre and 1 point on a share nine times in ten, but another choice of orbitals often changes a share by 10 to 60% of itself, and typically moves a centre by 0.1 eV, or by 0.3 for an early metal's d and 0.7 for a metal's p."}, "notes": ["Our DFT code projects the states on free atoms' orbitals, made orthogonal by Löwdin's method, and our own script averages over energy, so counts and shares are approximate.", "The remaining notes are on the crystal's structure and ground state.", "A partly filled 5f shell has several states in r²SCAN, and a calculation can end in one that is up to 0.1 eV per atom above the lowest, with another gap and another ranking of the magnetic orders.", "The ground state's moments on uranium are the spins alone, without the orbital moments that spin–orbit coupling brings. The real moments on uranium, and their order, may be quite different, or they may vanish.", "r²SCAN puts the filled 5f levels of uranium too high and the empty ones too low, so the real gap may be much wider than r²SCAN's.", "With spin–orbit coupling a gap in r²SCAN+rVV10 is usually too narrow, so it needn't be nearer the real one than the gap without.", "r²SCAN+rVV10 can choose the wrong magnetic order, or give one to a crystal that really has none."], "caution": "The crystal's structure or ground state is in some doubt; see the notes after the results.", "structure": {"cell": {"a": 7.233, "b": 12.492, "c": 8.4, "beta": 107.04}, "sites": [["Rb", "4g", 0, 0.1681, 0], ["U", "2c", 0, 0, 0.5], ["Sb", "4h", 0, 0.3302, 0.5], ["Se", "4i", 0.2626, 0, 0.3073], ["Se", "8j", 0.2338, 0.1648, 0.6958]], "relaxed_in": "r²SCAN+rVV10", "starting_structure": "a calculated one from the Alexandria database"}, "values": {"filled_shells": null, "shares_of_the_band_edges_percent": null}, "ground_state": {"method": "r²SCAN+rVV10", "program": "our DFT code", "energy_above_hull_meV_per_atom": 14, "magnetic_order": "antiferromagnetic"}, "notes_on_the_results": {"notes": ["A run for this analysis departs from the ground state's: the gap between the same k-points is 0.75 eV in place of 0.97. So one of the two isn't converged, or they are in different states. For that reason its figures, which follow, don't count as the crystal's values. Filled states per atom, of the shells that this analysis covers, with their centre, and in brackets their mean energies around the 10% and the 90% mark: Rb 4p, 6.0 electrons at −11.42 eV (−11.67 to −11.30); U 6d, 2.4 electrons at −4.30 eV (−12.96 to −1.10); U 5f, 2.9 electrons at −0.66 eV (−2.04 to −0.10); Sb 5s, 1.9 electrons at −8.25 eV (−12.49 to −0.89); Sb 5p, 2.3 electrons at −4.42 eV (−10.72 to −2.87); Se 4p, 4.6 electrons at −2.49 eV (−4.63 to −1.23). Energies are from the valence-band top, and states are counted down to −12 eV, or −17 for Rb 4p, U 6d, Sb 5s, Sb 5p and Se 4p. A shell may have gaps between its marks, and a little weight in a distant band can pull either one far out. The d shell of U is wide enough to take in part of its neighbours' states, so its count can be too high. The highest energy at which Rb 4p holds most of the states is −11.21 eV, and the next band begins 1.45 eV above that. In reality the 5f states of U are much changed by spin–orbit coupling and by correlation, which are left out, so their figures are only a rough guide.", "A run for this analysis departs from the ground state's: the gap between the same k-points is 0.75 eV in place of 0.97. So one of the two isn't converged, or they are in different states. For that reason its figures, which follow, don't count as the crystal's values. States within 0.3 eV of the valence-band top: 81% U 5f, 14% Se 4p, 2% Sb 5p and 1% Sb 5s. The highest filled state itself is 68% U 5f, 27% Se 4p and 3% Sb 5s. States within 0.3 eV of the conduction-band bottom: 86% U 5f, 9% Se 4p and 2% Sb 5p. The lowest empty state itself is 88% U 5f, 8% Se 4p, 2% Sb 5p, 1% Sb 5s and 1% U 6d. The analysis covers only U 6d, U 5f, Sb 5s, Sb 5p and Se 4p, so any other shell, such as the s of Rb and U, counts among the other orbitals, however large its part. In reality the 5f states of U are much changed by spin–orbit coupling and by correlation, which are left out, so their figures are only a rough guide.", "The remaining notes are on the crystal's structure and ground state.", "The spins lie 7.2 Å or more apart and hardly couple, so they would be paramagnetic at all but the lowest temperatures.", "The ground state's band edges weren't searched for again with spin–orbit coupling, so its gap with that may be too wide."]}, "run_times": {"this_property": ["Our DFT code, r²SCAN+rVV10 single point with density of states (22 atoms, 60 k-points, 280-point k-mesh for the density of states, spin-polarised): 4.2 min on 16 vCPUs (AMD EPYC).", "Our DFT code, r²SCAN+rVV10 single point with density of states (22 atoms, 120 k-points, 280-point k-mesh for the density of states, spin-polarised): 9.2 min on 32 vCPUs (AMD EPYC).", "Together these used 6.0 vCPU-hours."]}}